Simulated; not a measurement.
{"formula": "Hg(NO3)(OH)", "space_group": "P2_1/c", "property": "spin–orbit splittings at the band edges", "method": {"name": "r²SCAN with spin–orbit coupling", "program": "dft", "known_error": "In our tests on 11 semiconductors with no atom heavier than tellurium, r²SCAN's split-off energies were typically 5% under the measured ones (in Carrier and Wei, arXiv:cond-mat/0403409), while its gaps are usually too narrow, and its spin splittings have had only one test against measurement (Sakano et al., arXiv:1205.3005)."}, "notes": ["The bands, and so the gap, were made self-consistent with spin–orbit coupling, with no atom moved.", "The crystal has an inversion, which with time reversal keeps every level twofold, so no band's spins are split.", "The remaining notes are on the crystal's structure and ground state.", "The gap in r²SCAN+rVV10 is typically 20 to 30% too narrow, by our tests."], "structure": {"cell": {"a": 6.517, "b": 7.163, "c": 7.621, "beta": 114.42}, "sites": [["Hg", "4e", 0.004, 0.1311, 0.2725], ["N", "4e", 0.4135, 0.159, 0.0811], ["H", "4e", 0.2754, 0.6358, 0.9502], ["O", "4e", 0.1095, 0.6305, 0.9024], ["O", "4e", 0.213, 0.1049, 0.0384], ["O", "4e", 0.4266, 0.5722, 0.2977], ["O", "4e", 0.4434, 0.2005, 0.4961]], "relaxed_in": "r²SCAN+rVV10", "starting_structure": "a calculated one from the Materials Project"}, "values": {"r²SCAN_gap_without_the_coupling_eV": 2.41, "r²SCAN_gap_with_the_coupling_eV": 2.37, "valence_top_at": "Γ", "conduction_bottom_at": "Γ", "valence_spin_splitting_meV": 0, "valence_spin_splitting_coefficient_α_eV_Å": 0, "conduction_spin_splitting_meV": 0, "conduction_spin_splitting_coefficient_α_eV_Å": 0}, "ground_state": {"method": "r²SCAN+rVV10", "program": "dft", "energy_above_hull_meV_per_atom": 0, "magnetic_order": "none"}, "notes_on_the_results": {"notes": ["Without the coupling, neither edge is a threefold level that lies clear of the other bands, so no split-off energy is given."]}, "run_times": {"this_property": ["r²SCAN single point (28 atoms, 36 k-points): 7 s on 4 vCPUs (AMD EPYC 9R45).", "r²SCAN single point (28 atoms, 120 k-points): 10 s on 16 vCPUs (AMD EPYC).", "r²SCAN single point with band energies, 2 runs (28 atoms, 36 k-points): 8 s (bands at 16 k-points) and 14 s (bands at 92 k-points) on 16 vCPUs (AMD EPYC).", "r²SCAN+SOC single point with band energies (28 atoms, 36 k-points, with a search for the band edges over many further k-points): 22 s on 16 vCPUs (AMD EPYC).", "Together these used 15 vCPU-minutes."]}}